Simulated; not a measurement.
{"material": "amorphous Sb₃₀As₁₈Ge₇Se₄₅", "family": "infrared chalcogenide glasses", "design": {"base": "Se", "second": "Ge", "second_percent": 7, "third": "Sb", "third_percent": 30, "fourth": "As", "fourth_percent": 18}, "nominal_atomic_percent": {"As": 18.0, "Ge": 7.0, "Sb": 30.0, "Se": 45.0}, "method": "A learned potential (a NEP) cooled 6 melts of about 100 atoms (starting temperature 1200 K) at 0.7 K/ps, under 0.3 GPa, and another, PET-MAD, annealed them. r²SCAN+rVV10 then relaxed each glass's atoms and volume at 0 K. The melts were cooled under a load, which was chosen to bring six trial glasses near their measured densities. So fast a quench leaves more disorder than a real glass has, and the composition may really crystallise or unmix. VASP then calculated the cells in r²SCAN+rVV10 at one k-point, without spin. A cell counts as relaxed if no force is over 0.15 eV/Å. A learned potential proposes how the ions follow a strain or a field, and directions in which it slides are pinned. That can leave one cell's modulus a fifth too high. The moduli are Voigt's averages, an upper bound. Neighbours are counted within 0.4 Å of the sum of their covalent radii but not across four-membered rings, and their means are over the atoms. The mean bond length averages each kind of bond's median. The formation energy is from the elements' crystals and molecules, whose runs had their own cutoff and k-meshes, with no correction. The electrons' responses are plain r²SCAN's. The spectrum is of independent electrons on a finer mesh, with the empty bands raised by HSE06's shift. Tauc's line is fitted where α is 100,000 to 400,000 per cm. The index is at 1550 nm, from that spectrum alone. The index leaves out the defects' absorption, below the Tauc gap or under 0.25 eV in r²SCAN. A nearly gapless cell's index can be a fifth from the others'.", "check_against_measurements": {"summary": "Against measurements on chalcogenide films and glasses, this method's mean error, and its root-mean-square error in a change, were: density 3% low and 4% (32 cases, and 1 with no value); Young's modulus 14% low and 20% (32 cases); index 7% high and 11% (18 cases); dielectric constant κ 4% high and 24% (8 cases, and 2 with no value); Tauc gap 22% low and 29% (27 cases). Over amorphous materials of all sorts, they were 1% high and 2% for 50 bond lengths, and 1% high and 13% for 53 coordination numbers. Between like materials the Tauc gap did no better than predicting no change. There were too few cases to judge dielectric constant κ. No formation energy or thermal conductivity was compared.", "properties": {"density": {"bar": "met", "least_change_taken_as_resolved": "10%"}, "Young's modulus": {"bar": "missed, with an error in a change of 20%, against a bar of 13% and 44% for predicting no change", "least_change_taken_as_resolved": "22%"}, "refractive index": {"bar": "missed, with an error in a change of 11%, against a bar of 3.5% and 22% for predicting no change", "least_change_taken_as_resolved": "13%"}, "mean bond length": {"bar": "missed, with an error in a change of 2.7% among films, against a bar of 2% and 22% for predicting no change", "least_change_taken_as_resolved": "4%"}, "mean coordination number": {"bar": "missed, with an error in a change of 13% (15% among films), against a bar of 10% and 69% for predicting no change", "least_change_taken_as_resolved": "17%"}}, "failed": {"Tauc gap, between like materials": "an error in a change of 29%, against a bar of 9% and 24% for predicting no change"}}, "remarks": ["Tauc's line is fitted to the cells' mean r²SCAN spectrum of independent electrons, raised by that much, where α is 100,000 to 400,000 cm⁻¹."], "density_g_per_cm3": {"mean": 5.075, "standard_error": 0.017, "cells": 6}, "youngs_modulus_gpa": {"mean": 21.606, "standard_error": 0.388, "cells": 6}, "refractive_index": {"mean": 3.533, "standard_error": 0.044, "cells": 4}, "static_dielectric_constant": {"mean": 21.312, "standard_error": 0.74, "cells": 3}, "tauc_gap_ev": {"mean": 1.052, "standard_error": 0.071, "cells": 4}, "mean_coordination": {"mean": 2.68, "standard_error": 0.01, "cells": 6}, "mean_bond_length_angstrom": {"mean": 2.587, "standard_error": 0.002, "cells": 6}, "formation_energy_ev_per_atom": {"mean": -0.096, "standard_error": 0.004, "cells": 6}, "reuss_lower_bound_on_youngs_modulus_gpa": 19.37, "neighbours": {"As": {"As": {"number": 1.315, "median_distance_angstrom": 2.483}, "Ge": {"number": 0.194, "median_distance_angstrom": 2.465}, "Sb": {"number": 1.056, "median_distance_angstrom": 2.704}, "Se": {"number": 0.463, "median_distance_angstrom": 2.424}}, "Ge": {"As": {"number": 0.5, "median_distance_angstrom": 2.465}, "Ge": {"number": 0.048, "median_distance_angstrom": 2.463}, "Sb": {"number": 0.19, "median_distance_angstrom": 2.695}, "Se": {"number": 3.19, "median_distance_angstrom": 2.388}}, "Sb": {"As": {"number": 0.633, "median_distance_angstrom": 2.704}, "Ge": {"number": 0.044, "median_distance_angstrom": 2.695}, "Sb": {"number": 0.311, "median_distance_angstrom": 2.948}, "Se": {"number": 2.094, "median_distance_angstrom": 2.642}}, "Se": {"As": {"number": 0.185, "median_distance_angstrom": 2.424}, "Ge": {"number": 0.496, "median_distance_angstrom": 2.388}, "Sb": {"number": 1.396, "median_distance_angstrom": 2.642}}}, "spectrum": {"note": "Near and below the gap it includes the defect states that so fast a quench leaves.", "photon_energy_ev": [0.1, 0.6, 1.1, 1.6, 2.1, 2.6, 3.1, 3.6, 4.1], "epsilon_2": [0.0, 0.007, 1.676, 4.008, 8.026, 11.083, 12.991, 13.49, 13.324]}, "notes_on_the_results": {"remarks": ["Cell 4 gave no response to a field. The electrons didn't reach self-consistency.", "HSE06's highest filled and lowest empty levels at Γ, which may be a defect's, lie 0.95, 0.77, 1.24, 1.36 eV apart in the cells. It puts the six levels on each side of the gap 0.36 eV further apart, on average, than r²SCAN does.", "The cells' own indices are 3.595, 3.610, 3.505, 3.419, and those cells' mean density is 5.069 g/cm³."]}, "run_times": ["melt and quench on a learned NEP in LAMMPS, and an anneal on PET-MAD-S 1.6, 6 runs (100 atoms): 1,129 to 1,522 s each on 4 vCPUs (AMD EPYC).", "r²SCAN+rVV10 relaxation in VASP, 6 runs (100 atoms): 664 to 2,199 s each on 16 vCPUs (AMD EPYC).", "r²SCAN response to a field in VASP, 3 runs (100 atoms): 2,315 to 3,034 s each on 16 vCPUs (AMD EPYC).", "r²SCAN+rVV10 force constants in VASP, 3 runs (100 atoms): 600 to 1,063 s each on 16 vCPUs (AMD EPYC).", "r²SCAN+rVV10 elastic constants in VASP, 6 runs (100 atoms): 893 to 3,780 s each on 16 vCPUs (AMD EPYC, Intel Xeon).", "HSE06 levels in VASP, 4 runs (100 atoms): 156 to 261 s each on 16 vCPUs (AMD EPYC).", "r²SCAN optical spectrum in VASP, 4 runs (100 atoms): 608 to 885 s each on 16 vCPUs (AMD EPYC).", "r²SCAN response to a field in VASP, with no result: 13,025 s on 16 vCPUs (AMD EPYC)."]}